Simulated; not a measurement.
{"formula": "TaTe4I", "space_group": "P-1", "property": "point defect", "of": {"defect": "Te vacancy", "site": ["Te", "2i", 0.1198, 0.3288, 0.6704]}, "method": {"name": "HSE06 supercell at one k-point, with the atoms held where r²SCAN+rVV10 left them after a search in PBEsol, and corrected for its size", "program": "VASP 6.6.1, with our DFT code for the band gap and the permittivities, and pydefect 0.10.1 for the correction", "known_error": "Seven anion vacancies' levels were 0.5 eV from measured ones on average."}, "caution": "Some of these results are doubtful; see the notes after them.", "values": {"host_band_gap_eV": 0.68, "stable_charges": null, "transition_levels": [{"charges": "+2/0", "above_valence_band_eV": null, "below_conduction_band_eV": null}, {"charges": "0/-2", "above_valence_band_eV": null, "below_conduction_band_eV": null}]}, "structure": {"cell": {"a": 6.729, "b": 7.918, "c": 8.568, "alpha": 112.53, "beta": 102.53, "gamma": 101.03}, "sites": [["Ta", "2i", 0.2495, 0.0013, 0.4989], ["Te", "2i", 0.0315, 0.8773, 0.7069], ["Te", "2i", 0.1198, 0.3288, 0.6704], ["Te", "2i", 0.3836, 0.8568, 0.1916], ["Te", "2i", 0.4614, 0.7483, 0.5751], ["I", "2i", 0.2489, 0.4004, 0.0728]], "relaxed_in": "r²SCAN+rVV10", "starting_structure": "a calculated one from the Materials Project"}, "ground_state": {"method": "r²SCAN+rVV10", "program": "our DFT code", "energy_above_hull_meV_per_atom": 0, "magnetic_order": "none"}, "notes_on_the_results": {"notes": ["Charges from +2 to −2 were calculated, in a supercell of 48 atoms whose images lie 11.3 Å apart. There, at one mean-value k-point, away from Γ, VASP relaxed 18 defect structures with PBEsol, and then, with r²SCAN+rVV10, the best at each charge that the defect held. A relaxation stops, often at its first step in the second functional, once it is predicted to gain under 4 meV more in the first or 8 meV in the second, and that gain is counted. One that runs out of steps may have up to 50 meV left. The size correction (after Kumagai and Oba) uses a static permittivity of 10 to 39 by axis, from our DFT code's perturbation theory with r²SCAN. That functional gives this crystal a direct gap of only 0.50 eV, so the permittivity is a rough one, from a coarse k-mesh that avoids the points of high symmetry. Of three sites it is on the one that is lowest at a charge of 0, by 0.00 and 0.02 eV in PBEsol. Its other charges were started only there, and on another site its levels may differ. Of the four sites that Te has, only three were calculated.", "VASP then ran HSE06 on three of the defect's structures and on the perfect cell, with the atoms held. Those are the states that were stable in r²SCAN or might become so, and the hybrid hasn't tested any other charge. The valence-band top is the perfect cell's highest level, moved by r²SCAN's step from its k-point to the true top, and the gap of 0.7 eV is HSE06's by our DFT code. These values leave out spin–orbit coupling, which narrows the ground state's gap by 0.08 eV.", "As the Fermi level rises through the gap, the defect's charge seems to go from +2 to 0, then −2. (+2/0) isn't settled: at a charge of +1, its electron might trap itself in so polar a crystal, and no distortion that would trap it was calculated. Whatever that state's energy, the charges +2 and 0 cross 0.46 eV above the valence-band top and 0.22 eV below the conduction-band bottom. The charge of 0 may not be stable at all, since the state at a charge of +1 may lie lower. (0/−2) isn't settled: at a charge of −1, its hole might trap itself in so polar a crystal, and no distortion that would trap it was calculated. Whatever that state's energy, the charges 0 and −2 cross 0.53 eV above the valence-band top and 0.15 eV below the conduction-band bottom. The charge of 0 may not be stable at all, since the state at a charge of −1 may lie lower.", "Counting from the valence-band top, the study from r²SCAN+rVV10's energies, in the same gap, has (+2/0) unsettled at 0.30 eV; (0/−2) unsettled at 0.60 eV.", "At a charge of 0, one Te atom nearby moves 1.7 Å, to lie between two empty sites, and then has 2 Ta at 2.74 Å. At a charge of −2, one Te atom nearby moves 2.3 Å, into the empty site (so that the vacancy is then on that atom's site), and then has 2 Ta at 2.75 Å. At a charge of +2, one I atom nearby moves 3.2 Å, into the empty site, and then has 2 Ta at 2.90 Å and 1 Te at 3.29 Å, and 3 atoms have between them formed 2 I–Te bonds of 2.85 to 3.29 Å.", "At a charge of +2 it has in effect become I on Te's site beside a vacancy of I. No barrier to that change was calculated, so a plain vacancy may persist, with other levels. At a charge of −2 the vacancy has moved from the site that is named to a neighbouring one, which may be of another kind. Only the nearest neighbours are listed, so longer bonds may be left out.", "The remaining notes are on the crystal's structure and ground state.", "In r²SCAN+rVV10, a gap as narrow as this crystal's is often half the real one, or less."]}, "run_times": {"this_property": ["Our DFT code, r²SCAN single point (12 atoms, 36 k-points): 15 s on 4 vCPUs (AMD EPYC).", "Our DFT code, r²SCAN single point (12 atoms, 120 k-points): 14 s on 16 vCPUs (AMD EPYC).", "Our DFT code, r²SCAN single point with band energies, 3 runs (12 atoms, 72 k-points): from 12 s (bands at 30 k-points) to 35 s (bands at 204 k-points) on 16 vCPUs (AMD EPYC), summing to 64 s.", "Our DFT code, HSE06 single point with band energies (12 atoms, 48 k-points, bands at 5 k-points): 3.3 min on 32 vCPUs (AMD EPYC).", "Our DFT code, HSE06 single point (12 atoms, 48 k-points): 2.1 min on 32 vCPUs (AMD EPYC).", "Our DFT code, r²SCAN single point with band energies (12 atoms, 60 k-points, bands at 4 k-points): 28 s on 4 vCPUs (AMD EPYC).", "Our DFT code, r²SCAN DFPT permittivity and Born charges with their ground state (12 atoms, 36 k-points): 7.5 min on 16 vCPUs (AMD EPYC).", "Our DFT code, r²SCAN DFPT Γ-point phonons with their ground state (12 atoms, 36 k-points): 67 s on 16 vCPUs (AMD EPYC).", "pydefect, finite-size charge corrections, 17 runs: 2 to 4 s each on 4 vCPUs (AMD EPYC), summing to 55 s.", "Its runs, timed or not, include those on the perfect crystal, and the semilocal search for the defect's structures."]}}